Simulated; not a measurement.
{"formula": "ZrSnS3", "space_group": "Pnma", "property": "relaxed structure and ground state", "method": {"name": "LDA", "program": "dft", "in_general": "The crystal is relaxed with density functional theory in a plane-wave PAW code, using LDA, the local density approximation, with spin. DFT starts from a learned potential's guess (PET-MAD or PET-OMat) where that lies near the starting structure, and from the starting structure too where the guess goes far. A few collinear magnetic orders are tried wherever a moment survives, and the relaxation keeps the starting symmetry unless such an order lowers it. All this is at 0 K, for perfectly ordered crystals, without zero-point energy, spin–orbit coupling, a Hubbard U or long-range dispersion forces.", "caveats": ["Its PAW files were made for PBE, and in tests two programs' LDA formation energies typically differed by 0.01 eV per atom, and by 0.02 in oxides."]}, "values": {"volume_Å3_per_atom": 22.24, "density_g_per_cm3": 4.57, "formation_energy_eV_per_atom": -1.17, "band_gap_eV": 0.64, "least_direct_gap_eV": 0.64, "magnetic_order": "none"}, "structure": {"cell": {"a": 9.065, "b": 3.663, "c": 13.399}, "sites": [["Zr", "4c", 0.1648, 0.25, 0.0458], ["Sn", "4c", 0.036, 0.25, 0.6711], ["S", "4c", 0.0078, 0.25, 0.8893], ["S", "4c", 0.165, 0.25, 0.4866], ["S", "4c", 0.2737, 0.25, 0.2183]], "relaxed_in": "LDA", "starting_structure": "a measured one from the Crystallography Open Database", "before_relaxation": {"space_group": "Pnma", "cell": {"a": 9.188, "b": 3.717, "c": 13.839}, "sites": [["Zr", "4c", 0.1638, 0.25, 0.0495], ["Sn", "4c", 0.0367, 0.25, 0.6715], ["S", "4c", 0.0123, 0.25, 0.8924], ["S", "4c", 0.1682, 0.25, 0.4918], ["S", "4c", 0.2742, 0.25, 0.2166]]}}, "measured": ["Measured at 295 K: a = 9.188 Å, b = 3.717 Å and c = 13.839 Å (Meetsma et al., Acta Crystallographica C, 1993; COD 2001131). The relaxed volume is 5.9% smaller. In the measured cell, the relaxed fractional coordinates put every atom within 0.08 Å of its measured place."], "notes_on_the_results": {"notes": ["Relaxed ZrSnS₃: space group Pnma, 20 atoms in the primitive cell, 22.24 Å³ per atom, 4.57 g/cm³", "Neighbours: Zr has 6 S at 2.51 to 2.56 Å [ZrS₆ octahedron, angles 86 to 95°]. Sn has 6 S (4 at 2.59 to 2.93 and 2 at 3.34 Å) [2 more S at 3.66 Å]. S1 has 3 Zr (1 at 2.54 and 2 at 2.56 Å) and 1 Sn at 2.93 Å. S2 has 2 Zr at 2.52 Å and 3 Sn (1 at 2.73 and 2 at 3.34 Å). S3 has 1 Zr at 2.51 Å and 2 Sn at 2.59 Å. The shortest Zr–Zr distance is 3.66 Å, Sn–Sn 3.66 Å and Zr–Sn 3.68 Å.", "DFT ends in this structure both from the starting structure and from a learned potential's guess.", "Formation energy: −1.170 eV per atom, from ω-Zr (space group P6/mmm; LDA puts this form 15 meV per atom lower than hcp Zr), white Sn (space group I4_1/amd; LDA puts this form 18 meV per atom lower than grey Sn) and orthorhombic S₈ (space group Fddd).", "Magnetism: no moments survive from a start with parallel spins.", "Band gap (LDA): 0.64 eV, direct, at a point near k = (0.17, 0, 0). The conduction bands are as low at a point near k = (0.33, 0, 0), to within 0.01 eV. Here k is in the reciprocal axes of the conventional cell."]}, "run_times": {"this_calculation": ["LDA single point, 4 runs (20 atoms): from 16 s to 19 s (both of those: 96 k-points) on 4 vCPUs (AMD EPYC), summing to 72 s.", "LDA relaxation, 3 runs (20 atoms, 20 k-points): from 15 s (7 steps) to 19 s (9 steps) on 4 vCPUs (AMD EPYC), summing to 49 s.", "LDA relaxation, 2 runs (20 atoms): 8 s (48 k-points, 5 steps) and 8 s (84 k-points, 2 steps) on 16 vCPUs (AMD EPYC).", "LDA single point with band energies (20 atoms, 60 k-points, bands at 88 k-points): 10 s on 16 vCPUs (AMD EPYC).", "LDA single point with band energies (20 atoms, 60 k-points, bands at 9 k-points): 13 s on 4 vCPUs (AMD EPYC).", "Together these used 16 vCPU-minutes."]}}